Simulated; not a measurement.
{"material": "5 layers of WS₂, stacked as AbA BcB CaC BcB CbC", "series": ["5 layers of WS₂: the stacking changes"], "method": "Plane-wave PAW DFT in VASP, with static nuclei and a dipole correction, for a free-standing stack. It's relaxed in r²SCAN+rVV10 at 380 eV and 12×12 k-points, and again in each of rev-vdW-DF2, optB86b-vdW and LDA, on that method's own lattice. The lattice is the lone layer's. HSE06-D3(BJ) gives single points on the r²SCAN+rVV10 structures, at 350 eV and 6×6 k-points. Levels are generalised Kohn–Sham ones, on the mesh and the lines of symmetry, or for HSE06 on its mesh and at the main method's edges and valleys. Spin–orbit coupling is left out unless it's named, and starts with spin were tried in r²SCAN+rVV10. Each layer's type of structure is assumed, and it may never have been made in that form. The stacking is chosen, and keeps its threefold symmetry. It needn't be the lowest. The FFT grids are set by hand, so that compared runs share them, and VASP warns wherever one is under its accurate size.", "definitions": "A stacking's letters are its planes' sites from the bottom, with capitals for the anions and a space between layers. Two layers are parallel if the sites run the same way from the first plane of each to its second. The binding energy is against the layers alone on the same lattice, per area of one interface, and a spacing is between the facing planes of atoms. The potential's step is the electrostatic potential in the vacuum above less that below, and so is positive where the dipole points up. An electron's vacuum level is that much higher below than above. The polarisation is the dipole per area, which is ε₀ times the step. The moved electrons are those that cross the middle of a gap as the layers are put together.", "known_errors": ["Against measurements, r²SCAN+rVV10's mean absolute error, as a share of their mean, is 16% for the steps of BN's and four dichalcogenides' parallel stacks of 2 to 6 layers (chiefly Wang et al., arXiv:2108.07659, and Cao et al., arXiv:2407.20303; 14 values, mostly too low; 18% in changes between like cases, with 13 of 16 the right way; mark met); 0.3% for hexagonal layers' lattice constants, against their bulk crystals' (11 values, mostly too high; 2.2% in changes between like cases, with 53 of 53 the right way; mark met); 1.6% for the distances between layers' middles, against their bulk crystals' (13 values, mostly too high; 3.4% in changes between like cases, with 67 of 67 the right way; mark met). The marks are our own, and were set beforehand.", "r²SCAN+rVV10's steps are 10% off measured ones in bilayers and 20% in thicker stacks, for BN and dichalcogenides. It puts MoS₂'s above those of WS₂, MoSe₂ and WSe₂, where the one study of all four puts it lowest.", "The LDA has no long-range dispersion. Its binding energies in an early sample of bilayers differ from r²SCAN+rVV10's by 34% (144 cases, mostly below, and 50% at worst).", "Band edges and gaps weren't checked against measurements. These methods' gaps, HSE06's included, are usually under a free layer's quasiparticle gap."], "layers": [{"layer": "WS₂", "structure": "trigonal prismatic (H)", "r²SCAN+rVV10": {"own_lattice_constant_A": 3.173, "strain_percent": 0.0, "size_of_its_own_step_V": 0.0}}], "each_layer_against_the_one_below": ["parallel", "parallel", "parallel", "antiparallel"], "lattice_constant_A": {"r²SCAN+rVV10": 3.173, "rev-vdW-DF2": 3.17, "optB86b-vdW": 3.168, "LDA": 3.131}, "binding_energy_meV_per_A2": {"r²SCAN+rVV10": 22.42, "LDA": 12.24}, "spacings_from_the_bottom_A": {"r²SCAN+rVV10": [3.129, 3.119, 3.12, 3.138], "rev-vdW-DF2": [3.051, 3.05, 3.05, 3.056], "optB86b-vdW": [3.067, 3.066, 3.067, 3.076], "LDA": [2.936, 2.94, 2.942, 2.949]}, "potential's_step_mV": {"r²SCAN+rVV10": -54.0, "rev-vdW-DF2": -61.1, "optB86b-vdW": -57.6, "LDA": -79.8, "HSE06-D3(BJ)": -48.5}, "methods_agree_on_its_sign": "yes", "polarisation_pC_per_m": {"r²SCAN+rVV10": -0.478, "rev-vdW-DF2": -0.541, "optB86b-vdW": -0.51, "LDA": -0.707, "HSE06-D3(BJ)": -0.429}, "rise_of_the_mean_potential_at_the_atoms_from_each_layer_to_the_next_mV": {"r²SCAN+rVV10": [-46.5, -54.3, 53.8, -7.1], "rev-vdW-DF2": [-52.3, -60.2, 59.6, -8.3], "rev-vdW-DF2 with spin–orbit coupling": [-51.7, -59.7, 58.9, -8.4], "optB86b-vdW": [-49.6, -56.7, 56.0, -7.4], "LDA": [-66.7, -77.7, 76.6, -12.2], "HSE06": [-41.7, -48.9, 48.3, -6.4]}, "electrons_moved_up_across_each_gap_1e12_per_cm2": {"r²SCAN+rVV10": [1.64, 1.71, -1.69, 0.1]}, "gap_eV": {"r²SCAN+rVV10": 1.246, "rev-vdW-DF2": 1.069, "rev-vdW-DF2 with spin–orbit coupling": 0.953, "optB86b-vdW": 1.101, "LDA": 0.943, "HSE06": 1.657}, "valence_and_conduction_edges_against_the_vacuum_above_eV": {"r²SCAN+rVV10": [-5.3, -4.054], "rev-vdW-DF2": [-5.334, -4.265], "rev-vdW-DF2 with spin–orbit coupling": [-5.329, -4.376], "optB86b-vdW": [-5.306, -4.205], "LDA": [-5.246, -4.303], "HSE06": [-5.505, -3.848]}, "their_places": {"r²SCAN+rVV10": ["Γ, with 4%, 24%, 43%, 24% and 4% on the layers from the bottom", "0.53 of the way from Γ to K, with 12%, 22%, 22%, 29% and 14% on the layers from the bottom"], "rev-vdW-DF2 with spin–orbit coupling": ["Γ, with 4%, 24%, 44%, 24% and 4% on the layers from the bottom", "0.53 of the way from Γ to K, with 22%, 30%, 22%, 21% and 4% on the layers from the bottom"], "HSE06": ["Γ, with 4%, 25%, 42%, 24% and 4% on the layers from the bottom", "K, with 100%, 0%, 0%, 0% and 0% on the layers from the bottom"]}, "r²SCAN+rVV10_structure": {"cell_A": [[2.7482, -1.5867, 0.0], [2.7482, 1.5867, 0.0], [0.0, 0.0, 43.0]], "fractional_positions": {"S": "0.0000 0.0000 0.1727; 0.0000 0.0000 0.2455; 0.3333 0.3333 0.3182; 0.3333 0.3333 0.3910; 0.6667 0.6667 0.4636; 0.6667 0.6667 0.5363; 0.3333 0.3333 0.6089; 0.3333 0.3333 0.6817; 0.6667 0.6667 0.7546; 0.6667 0.6667 0.8274", "W": "0.3333 0.3333 0.2091; 0.6667 0.6667 0.3546; 0.0000 0.0000 0.4999; 0.6667 0.6667 0.6453; 0.3333 0.3333 0.7911"}}, "run_times": ["r²SCAN+rVV10 relaxation in VASP, 3 runs (3 atoms): 62 to 98 s each on 8 vCPUs (AMD EPYC).", "r²SCAN+rVV10 relaxation in VASP (15 atoms): 688 s on 16 vCPUs (AMD EPYC).", "r²SCAN+rVV10 single point and bands in VASP (15 atoms): 416 s on 32 vCPUs (AMD EPYC).", "rev-vdW-DF2 relaxation in VASP, 3 runs (3 to 15 atoms): 80 to 442 s each on 8 vCPUs (AMD EPYC).", "rev-vdW-DF2 single point and bands in VASP (15 atoms): 335 s on 16 vCPUs (Intel Xeon).", "rev-vdW-DF2 single point and bands with spin–orbit coupling in VASP (15 atoms): 908 s on 32 vCPUs (AMD EPYC).", "optB86b-vdW relaxation in VASP, 3 runs (3 to 15 atoms): 68 to 1,044 s each on 8 vCPUs (AMD EPYC).", "optB86b-vdW single point and bands in VASP (15 atoms): 366 s on 16 vCPUs (AMD EPYC).", "LDA relaxation in VASP, 3 runs (3 to 15 atoms): 35 to 464 s each on 8 vCPUs (AMD EPYC).", "LDA single point and bands in VASP (15 atoms): 226 s on 16 vCPUs (AMD EPYC).", "r²SCAN+rVV10 single points with spin in VASP (15 atoms): 1,027 s on 16 vCPUs (AMD EPYC).", "r²SCAN+rVV10 single points of the layers, together and alone, in VASP (15 atoms): 496 s on 16 vCPUs (Intel Xeon).", "HSE06-D3(BJ) single point in VASP (15 atoms): 1,336 s on 32 vCPUs (AMD EPYC)."]}